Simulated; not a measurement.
{"formula": "Ti4PdZn", "space_group": "P4/mmm", "property": "optical response and colour of a metal", "method": {"name": "r²SCAN", "program": "dft", "known_error": "In our tests on 21 metals, its reflectance near 633 nm missed the measured one by 4 percentage points in the median, but by 19 to 28 in copper, TiN and AuAl₂, and in an earlier test by 38 in VN."}, "notes": ["The spectrum is that of independent particles, without local fields or spin–orbit coupling. The free electrons' damping isn't calculated, but taken as 0.1 eV. The transitions between bands are smeared by 0.1 eV, and their lifetimes, which would smooth peaks and dips, are left out.", "A reflectance is a flat surface's at normal incidence, and the colour is that of its mirror reflection in daylight. They and ε are means over polarisations. The film is free-standing and has that mean ε, and the sunlight is AM1.5G. The sphere is far smaller than the wavelength, and a value for a range is a mean over photon energy.", "The lowest plasmon is taken as the first energy at which ε₁ rises through zero with an ε₂ under 2, or under 5 if that zero is sharp. The strongest peak of energy loss can lie far higher. Over 8 eV ε₁ often grazes zero, so the plasmon can be many eV wide, and another zero could have counted. Its energy hasn't been tested against measurement."], "values": {"unscreened_plasma_energy_of_free_electrons_eV": 3.61, "least_unscreened_plasma_energy_over_polarisations_eV": 2.8, "polarisation_of_plasmon_and_onset": "across c", "lowest_plasmon_eV": 14.49, "interband_onset_eV": null, "reflectance_percent": {"450 nm": 54, "550 nm": 61, "633 nm": 59, "650 nm": 59}, "permittivity_at_633_nm": {"ε1": -2.1, "ε2": 26}, "interband_ε2": {"0.5 eV": 45, "0.75 eV": 33, "1 eV": 34, "1.25 eV": 35, "1.5 eV": 36, "2 eV": 25, "3 eV": 12, "5 eV": 7.9}, "plasmonic_quality_−ε1/ε2_at_633_nm": 0.08, "colour_CIELAB": {"L*": 82, "a*": -4, "b*": 5, "C*": 7}, "sunlight_absorbed_by_an_opaque_piece_percent": 41, "daylight_through_a_10_nm_film_percent": 18, "width_of_hyperbolic_range_eV": 0.0, "absorption_of_a_small_sphere_in_water_um2_per_um3": {"400 to 700 nm": 15, "700 to 1350 nm": 3.8}, "mean_interband_ε2_from_800_to_2500_nm": 35}, "structure": {"cell": {"a": 3.068, "c": 10.188}, "sites": [["Ti", "2g", 0, 0, 0.3365], ["Ti", "2h", 0.5, 0.5, 0.1643], ["Pd", "1a", 0, 0, 0], ["Zn", "1d", 0.5, 0.5, 0.5]], "relaxed_in": "r²SCAN", "starting_structure": "a calculated one, made by putting other elements into a structure from the Materials Project or the Crystallography Open Database and relaxing it with the learned potential PET-OMat"}, "ground_state": {"method": "r²SCAN", "program": "dft", "energy_above_hull_meV_per_atom": 0, "magnetic_order": "none"}, "notes_on_the_results": {"notes": ["The free electrons' plasma energy is 3.61 eV (3.9 across c and 2.8 along c). The plasmon is given for light polarised across c, where the crystal conducts best. That polarisation's ε₁ first rises through zero at 0.74 eV, but with an ε₂ of 33 that is too damped to count as a plasmon. The lowest zero that is sharp, or has little loss, is the plasmon at 14.49 eV. By axis, the lowest plasmons are: none under 8 eV (a zero at 0.74 eV is too damped) across c and 7.80 eV (a zero at 0.39 eV is too damped) along c.", "Up to 8 eV, the mean ε₂ of the transitions between bands has a local peak of 14 at 3.7 eV. For light polarised across c, the ε₂ of the transitions between bands is already over 1 at 0.3 eV, the lowest energy that is looked at, so no onset is given. A clear window, in which it stays under 1 just above the plasmon, is looked for only where the plasmon lies under 5 eV.", "At 633 nm, depending on the polarisation, it reflects 61% across c and 55% along c, a contrast of 6 points.", "The absorption of a small sphere of it in water has no strong, clear peak between 0.5 and 5 eV, but rises to 68 μm² per μm³ by 5 eV. The sphere's plasmon needs ε₁ near −3.5 and a small ε₂.", "From 2.96 eV to 3.31 eV, ε₁ is negative for one polarisation and positive for another, and that is the widest of several such stretches. But to count as hyperbolic it has to be larger in size than ε₂ in both, and no such range is 0.05 eV wide. Within that stretch it comes nearest at 3.11 eV, where ε is −1.6 + 11i across c and 1.8 + 12i along c."]}, "run_times": {"this_property": ["r²SCAN single point with independent-particle optics (6 atoms, 588 k-points, 55 empty bands): 14 min on 4 vCPUs (AMD EPYC)."]}}